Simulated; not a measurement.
{"formula": "Zn3(PO4)2", "space_group": "P-1", "property": "effective masses", "method": {"name": "r²SCAN without spin–orbit coupling or phonons, as the bare bands' conductivity masses, averaged over each edge's carriers at 300 K", "program": "The DFT code and BoltzTraP2 26.3.1", "known_error": "In our tests against HSE06 with spin–orbit coupling, r²SCAN's mean masses were 8% off for the electrons of 12 semiconductors and 13% off for the holes of nine, which were mostly too light."}, "notes": ["A carrier's mass is the harmonic mean over directions.", "The distance to the next band is the least at one k-point, among the states within 0.1 eV of the edge.", "Coordinates of k are in the reciprocal axes of the conventional cell.", "The remaining notes are on the crystal's structure and ground state.", "The gap in r²SCAN is typically 20 to 30% too narrow, by our tests."], "caution": "The crystal's structure or ground state is in some doubt; see the notes after the results.", "values": {"electron_mass_mₑ": 0.44, "electron_masses_by_direction_mₑ": {"at 16° from a": 0.4, "at 15° from the normal to the ac plane": 0.45, "at 15° from c": 0.49}, "electron_density_of_states_mass_mₑ": 0.44, "effective_density_of_conduction_states_at_300_K_per_cm3": 7.3e+18, "conduction_bottom_at": "Γ", "distance_to_the_next_conduction_band_eV": 2.86, "hole_mass_mₑ": 1.9, "hole_masses_by_direction_mₑ": {"at 13° from [1−11]": 1.3, "at 21° from [1−1−1]": 2.3, "at 20° from [110]": 2.7}, "hole_density_of_states_mass_mₑ": 3.0, "effective_density_of_valence_states_at_300_K_per_cm3": 1.3e+20, "valence_top_at": "near k = (0.31, 0.13, 0.53)", "distance_to_the_next_valence_band_eV": 0.35}, "structure": {"cell": {"a": 4.937, "b": 5.146, "c": 6.499, "alpha": 72.64, "beta": 86.34, "gamma": 67.51}, "sites": [["Zn", "1a", 0, 0, 0], ["Zn", "2i", 0.2859, 0.2448, 0.3113], ["P", "2i", 0.3524, 0.3654, 0.7749], ["O", "2i", 0.136, 0.6776, 0.669], ["O", "2i", 0.2364, 0.2274, 0.9902], ["O", "2i", 0.3462, 0.6261, 0.1797], ["O", "2i", 0.3944, 0.1626, 0.6311]], "relaxed_in": "r²SCAN", "starting_structure": "a calculated one from the Open Quantum Materials Database"}, "ground_state": {"method": "r²SCAN", "program": "dft", "energy_above_hull_meV_per_atom": 14, "magnetic_order": "none"}, "notes_on_the_results": {"notes": ["The remaining notes are on the crystal's structure and ground state.", "The crystal lies 14 meV per atom above another structure of this formula, a measured one (COD 1534346) in space group C2/c."]}, "run_times": {"this_property": ["r²SCAN single point with band energies, 5 runs (13 atoms, 75 k-points): from 7 s (bands at 293 k-points) to 12 s (bands at 320 k-points) on 16 vCPUs (AMD EPYC), summing to 47 s.", "r²SCAN single point with band energies (13 atoms, 75 k-points, bands at 1 k-point): 6 s on 4 vCPUs (Intel Xeon).", "BoltzTraP2, band interpolation and Boltzmann transport (13 atoms, 3 bands, 732 irreducible k-points): 15 s on 4 vCPUs (Intel Xeon).", "Together these used 14 vCPU-minutes."]}}